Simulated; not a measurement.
{"formula": "SrCaBiAmO6", "space_group": "P-1", "property": "Bader charges", "method": {"name": "r²SCAN, with Bader's analysis of the density", "program": "our DFT code", "known_error": "In our tests on over 100 crystals, our DFT code's and VASP's mean charges of an element differed by 0.01 e in the median, and by about 0.3 e at most, in perchlorates, where our DFT code's match a calculation with all the electrons."}, "notes": ["A Bader charge is not an oxidation state: in a salt it's usually smaller, and in an alloy it also counts how the atoms share the space.", "Our own script averages the atoms' charges, and gives any maximum of the density on a bond between two like atoms of a non-metal or metalloid to those atoms.", "The values leave out spin–orbit coupling.", "The remaining notes are on the crystal's structure and ground state.", "Nearly all the compounds of Am from which the hull is built are copies of like elements' compounds, so a missing competing phase is likelier than usual.", "A partly filled 5f shell has several states in r²SCAN, and a calculation can end in one that is up to 0.1 eV per atom above the lowest, with another gap and another ranking of the magnetic orders. In our tests against measurement, r²SCAN bound trivalent americium too weakly, by about 0.8 eV for each Am atom, and tetravalent by 0.4. So it can make americium divalent where it really isn't.", "The ground state's moments on americium are the spins alone, without the orbital moments that spin–orbit coupling brings. In trivalent americium, the usual kind, the orbital moment cancels the spin, so americium may really have no moment.", "r²SCAN puts the filled 5f levels of americium too high and the empty ones too low, so the real gap may be much wider than r²SCAN's, as it was by 1.5 to 2 eV in our tests of three dioxides.", "r²SCAN can choose the wrong magnetic order, or give one to a crystal that really has none."], "caution": "The crystal's structure or ground state is in some doubt; see the notes after the results.", "structure": {"cell": {"a": 5.87, "b": 6.089, "c": 8.449, "alpha": 90, "beta": 89.96, "gamma": 89.92}, "sites": [["Sr", "2i", 0.0107, 0.5548, 0.7526], ["Ca", "2i", 0.4855, 0.0497, 0.7478], ["Bi", "1a", 0, 0, 0], ["Bi", "1h", 0.5, 0.5, 0.5], ["Am", "1b", 0, 0, 0.5], ["Am", "1e", 0.5, 0.5, 0], ["O", "2i", 0.1294, 0.0412, 0.2614], ["O", "2i", 0.2008, 0.3161, 0.9536], ["O", "2i", 0.1846, 0.2896, 0.5618], ["O", "2i", 0.3209, 0.7966, 0.9285], ["O", "2i", 0.2952, 0.8146, 0.5657], ["O", "2i", 0.3955, 0.5699, 0.2392]], "relaxed_in": "r²SCAN", "starting_structure": "a guess, made by putting other elements into another crystal's structure, with its cell estimated from like compounds, by learned potentials and a fit to DFT's volumes"}, "values": {"mean_charges_e": {"Sr": 1.61, "Ca": 1.61, "Bi": 1.98, "Am": 2.37, "O": -1.26}, "mean_basin_volumes_Å3": {"Sr": 16.6, "Ca": 12.8, "Bi": 17.0, "Am": 14.7, "O": 15.0}}, "ground_state": {"method": "r²SCAN", "program": "our DFT code", "energy_above_hull_meV_per_atom": 40, "magnetic_order": "antiferromagnetic"}, "notes_on_the_results": {"notes": ["The remaining notes are on the crystal's structure and ground state.", "The ground state's band edges weren't searched for again with spin–orbit coupling, so its gap with that may be too wide."]}, "run_times": {"this_property": ["Our DFT code, r²SCAN single point with Bader charges (40 atoms, 72 k-points, spin-polarised): 1.7 min on 16 vCPUs (Intel Xeon)."]}}